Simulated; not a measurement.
{"formula": "MgZrZn4", "space_group": "P6/mmm", "property": "optical response and colour of a metal", "method": {"name": "r²SCAN", "program": "dft", "known_error": "In our tests on 21 metals, its reflectance near 633 nm missed the measured one by 4 percentage points in the median, but by 19 to 28 in copper, TiN and AuAl₂, and in an earlier test by 38 in VN."}, "notes": ["The spectrum is that of independent particles, without local fields or spin–orbit coupling. The free electrons' damping isn't calculated, but taken as 0.1 eV. The transitions between bands are smeared by 0.1 eV, and their lifetimes, which would smooth peaks and dips, are left out.", "A reflectance is a flat surface's at normal incidence, and the colour is that of its mirror reflection in daylight. They and ε are means over polarisations. The film is free-standing and has that mean ε, and the sunlight is AM1.5G. The sphere is far smaller than the wavelength, and a value for a range is a mean over photon energy. The dip is the lowest clear local minimum from 390 to 750 nm, and its place is only rough.", "The lowest plasmon is taken as the first energy at which ε₁ rises through zero with an ε₂ under 2, or under 5 if that zero is sharp. The strongest peak of energy loss can lie far higher. Over 8 eV ε₁ often grazes zero, so the plasmon can be many eV wide, and another zero could have counted. Its energy hasn't been tested against measurement."], "values": {"unscreened_plasma_energy_of_free_electrons_eV": 5.23, "least_unscreened_plasma_energy_over_polarisations_eV": 4.94, "polarisation_of_plasmon_and_onset": "along c", "lowest_plasmon_eV": 14.27, "interband_onset_eV": null, "reflectance_percent": {"450 nm": 46, "550 nm": 52, "633 nm": 48, "650 nm": 47}, "permittivity_at_633_nm": {"ε1": 8.0, "ε2": 19}, "dip_in_reflectance": {"wavelength_nm": 470, "reflectance_percent": 43}, "interband_ε2": {"0.5 eV": 13, "0.75 eV": 12, "1 eV": 13, "1.25 eV": 16, "1.5 eV": 15, "2 eV": 20, "3 eV": 17, "5 eV": 12}, "colour_CIELAB": {"L*": 76, "a*": -1, "b*": 5, "C*": 5}, "sunlight_absorbed_by_an_opaque_piece_percent": 47, "daylight_through_a_10_nm_film_percent": 24, "width_of_hyperbolic_range_eV": 0.0, "absorption_of_a_small_sphere_in_water_um2_per_um3": {"400 to 700 nm": 13, "700 to 1350 nm": 7.5}, "mean_interband_ε2_from_800_to_2500_nm": 14}, "structure": {"cell": {"a": 4.32, "c": 6.224}, "sites": [["Mg", "1a", 0, 0, 0], ["Zr", "1b", 0, 0, 0.5], ["Zn", "4h", "1/3", "2/3", 0.2644]], "relaxed_in": "r²SCAN", "starting_structure": "a guess, made by putting other elements into another crystal's structure, and relaxing or resizing it with learned potentials"}, "ground_state": {"method": "r²SCAN", "program": "dft", "energy_above_hull_meV_per_atom": 0, "magnetic_order": "none"}, "notes_on_the_results": {"notes": ["The free electrons' plasma energy is 5.23 eV (4.9 across c and 5.8 along c). The plasmon is given for light polarised along c, where the crystal conducts best. That polarisation's ε₁ first rises through zero at 1.65 eV, but with an ε₂ of 18 that is too damped to count as a plasmon. The lowest zero that is sharp, or has little loss, is the plasmon at 14.27 eV.", "Up to 8 eV, the mean ε₂ of the transitions between bands has local peaks of 21 at 2.1 eV, 19 at 2.9 eV, 19 at 3.7 eV and 12 at 4.9 eV. For light polarised along c, the ε₂ of the transitions between bands is already over 1 at 0.3 eV, the lowest energy that is looked at, so no onset is given. A clear window, in which it stays under 1 just above the plasmon, is looked for only where the plasmon lies under 5 eV.", "Between 0.5 and 5 eV, a small sphere of it in water absorbs with its most prominent peak at 2.52 eV, where its cross-section for each volume is 17 μm² per μm³ and ε is 1.9 + 12i for the polarisation that absorbs most. By 5 eV that cross-section has risen further, to 43. The sphere's plasmon needs ε₁ near −3.5 and a small ε₂.", "From 2.68 eV to 3.68 eV, ε₁ is negative for one polarisation and positive for another, and that is the widest of several such stretches. But to count as hyperbolic it has to be larger in size than ε₂ in both, and no such range is 0.05 eV wide. Within that stretch it comes nearest at 3.17 eV, where ε is 4.2 + 15i across c and −3.4 + 12i along c."]}, "run_times": {"this_property": ["r²SCAN single point with independent-particle optics (6 atoms, 700 k-points, 36 empty bands, k·p interpolation between the k-points): 6.8 min on 4 vCPUs (AMD EPYC)."]}}